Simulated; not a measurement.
{"formula": "LaBiMn2O6", "space_group": "Pmc2_1", "property": "refractive index and optical absorption", "method": {"name": "r²SCAN+U by independent particles, moved to HSE06's gap, without excitons, local fields, phonons or spin–orbit coupling", "program": "dft", "known_error": "We have no test on magnets, and in our tests on 54 other crystals with direct gaps over 1.2 eV, it missed the refractive index measured below the gap by 3% on average."}, "notes": ["HSE06 can hold up moments and open a false gap in a compound that is really a metal, as many with one d electron or a mixed valence are.", "The onsets share the error of HSE06's gap. In our tests on 44 magnetic insulators of 3d metals, HSE06 missed the measured gap, mostly an edge of absorption, by 0.7 eV on average, and was usually too wide.", "Coordinates of k are in the reciprocal axes of the conventional cell.", "The remaining notes are on the crystal's structure and ground state.", "In our tests on oxides, the gap in r²SCAN with a U missed measured ones by 0.5 eV on average, and was about as often too wide as too narrow.", "r²SCAN+U can choose the wrong magnetic order, or give one to a crystal that really has none."], "caution": "Some of these results are doubtful; see the notes after them.", "structure": {"cell": {"a": 7.655, "b": 5.497, "c": 5.834}, "sites": [["La", "2a", 0, 0.2396, 0], ["Bi", "2b", 0.5, 0.2589, 0.1255], ["Mn", "4c", 0.2519, 0.249, 0.5573], ["O", "2a", 0, 0.3286, 0.5736], ["O", "2b", 0.5, 0.1553, 0.5265], ["O", "4c", 0.2095, 0.0315, 0.2444], ["O", "4c", 0.2937, 0.4675, 0.8707]], "relaxed_in": "r²SCAN+U (U = 1.7 eV on Mn)", "starting_structure": "a calculated one from the Alexandria database"}, "values": {"refractive_index_at_long_wavelengths": 2.5, "electronic_permittivity": 6.25, "refractive_index_at_589_nm": 2.78, "refractive_index_at_589_nm_by_polarisation": {"along a": 2.64, "along b": 2.9, "along c": 2.78}, "birefringence_at_long_wavelengths": 0.121, "birefringence_at_589_nm": 0.251, "abbe_number": null, "onset_of_direct_absorption_at_1_per_μm_eV": 2.34, "onset_above_band_gap_eV": 0.89, "onset_of_direct_absorption_at_10_per_μm_eV": 2.63, "direct_absorption_at_589_nm_per_μm": 0.086, "efficiency_of_an_ideal_solar_cell_0.5_μm_thick_by_direct_absorption_percent": 10.0}, "ground_state": {"method": "r²SCAN+U", "program": "dft", "energy_above_hull_meV_per_atom": 21, "magnetic_order": "ferromagnetic"}, "notes_on_the_results": {"notes": ["Every transition is moved up by 1.29 eV, which makes the least direct gap 1.50 eV, as in HSE06. The band gap in HSE06 is 1.45 eV, and without phonons nothing is absorbed between the two.", "The transition across r²SCAN+U's least direct gap, at a point near k = (0, 0.17, 0), is forbidden or nearly so: its Kane energy 2|p|²/m is under 0.01 eV. No transition at that point up to 3.0 eV higher has a mean Kane energy of 1 eV.", "Direct absorption that is under 1 per μm, but can still matter in a thick piece, begins at the least direct gap of 1.50 eV.", "Some polarisation reaches 1 per μm at 2.33 eV, and at 2.41 eV all of them do, a spread of 0.08 eV. By axis, it is first reached at 2.41 eV along a, 2.33 eV along b and 2.33 eV along c.", "Up to 9 eV, the mean ε₂, smoothed by 0.1 eV, has peaks of 6.1 at 3.3 eV and 8.5 at 6.9 eV.", "Light of 589 nm lies above the direct gap, so the index there is the real part of a complex one, which we haven't tested and which can change fast with the wavelength. The mean index rises by 0.3563 from 656 to 486 nm, for an Abbe number of 5.0, which doesn't count, since the crystal absorbs at or near those wavelengths.", "Sunlight (AM1.5G) offers 31.0 mA/cm² above the band gap of 1.45 eV, of which a film 500 nm thick on a mirror, with no reflection at its front, absorbs 9.8 by direct transitions. With only the radiative loss of a perfect absorber with that gap, a film's efficiency would be 10.0%. That is as uncertain as the absorption near the edge.", "The shift exceeds the gap that it corrects, so the strength of the absorption near the edge is uncertain. Where that absorption is strong, the index is uncertain too, even at long wavelengths. In a magnet one shift for all transitions is crude, and those within an ion's own shell, which colour many such crystals, are missing. If p, d or f levels of Bi form a band edge, spin–orbit coupling mixes them, which can brighten a weak or forbidden transition, though not one that parity forbids, and can shrink the spread between polarisations. r²SCAN+U misplaces the f levels of La, so the transitions from or to them are unreliable.", "The remaining notes are on the crystal's structure and ground state.", "The gap depends on the magnetic order: on the k-points of the final runs in r²SCAN+U, an order with opposed spins at +9.6 meV per Mn has a gap about 1.1 eV wider than the given order's."]}, "run_times": {"this_property": ["HSE06 single point with band energies (20 atoms, 36 k-points, bands at 9 k-points, spin-polarised): 70 s on 16 vCPUs (AMD EPYC).", "r²SCAN+U single point with independent-particle optics (20 atoms, 160 k-points, 80-point k-mesh for the optics, 200 bands, k·p interpolation between the k-points, spin-polarised): 58 s on 16 vCPUs (AMD EPYC).", "r²SCAN+U single point with independent-particle optics (20 atoms, 160 k-points, 1 k-point for the optics, 68 empty bands, spin-polarised): 74 s on 16 vCPUs (AMD EPYC).", "Together these used 54 vCPU-minutes."]}}